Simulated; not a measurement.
{"formula": "Si3N4", "space_group": "P6_3/m", "property": "electronic permittivity and Born charges", "method": {"name": "HSE06 perturbation theory, with the ions held, on the structure from r²SCAN", "program": "dft", "known_error": "In our tests of HSE06 on 19 crystals without moments, the electronic permittivity was typically 2% from the measured one, and at worst 35% too low."}, "notes": ["The indices and the reflectance, at normal incidence, hold well below the gap and above the vibrations, and the polarisability is by Clausius and Mossotti's relation. A single permittivity is a mean over directions, and the single index and the reflectance follow from the mean electronic permittivity. The principal indices are listed lowest first, and the birefringence is their spread.", "Tensors have x along a and y in the plane of a and b, and a Born tensor is that of the atom at its site's listed position, with a row for each direction of the field. An element's sites are numbered in the structure's order.", "The structure's stability wasn't tested in HSE06.", "The remaining notes are on the crystal's structure and ground state.", "The gap in r²SCAN is typically 20 to 30% too narrow, by our tests."], "values": {"electronic_permittivity": 3.93, "refractive_index": 1.98, "principal_refractive_indices": [1.976, 1.976, 1.999], "birefringence": 0.023, "reflectance_below_the_gap": 0.109, "electronic_polarisability_Å3_per_formula_unit": 8.59, "electronic_permittivity_tensor": [[3.9, 0, 0], [0, 3.9, 0], [0, 0, 3.99]], "born_charges_e": [{"site": "Si", "mean": 3.37, "tensor": [[3.49, -0.11, 0], [-0.14, 3.21, 0], [0, 0, 3.41]]}, {"site": "N1", "mean": -2.54, "tensor": [[-2.94, -0.05, 0], [0.05, -2.94, 0], [0, 0, -1.75]]}, {"site": "N2", "mean": -2.52, "tensor": [[-2.81, 0.64, 0], [0.63, -1.93, 0], [0, 0, -2.82]]}]}, "measured": ["Measured: electronic permittivity 4.", "Measured: refractive index 2.04 (β, single crystal, at 589 nm, along c, immersion).", "Measured: refractive index 2.05 (β, at 589 nm, in the basal plane).", "Measured: refractive index 2.05 (β, at 589 nm, least principal value, depends strongly on additives or impurities)."], "structure": {"cell": {"a": 7.606, "c": 2.906}, "sites": [["Si", "6h", 0.1754, 0.406, 0.25], ["N", "2c", "1/3", "2/3", 0.25], ["N", "6h", 0.3303, 0.2991, 0.25]], "relaxed_in": "r²SCAN", "starting_structure": "a measured one from the Crystallography Open Database"}, "ground_state": {"method": "r²SCAN", "program": "dft", "energy_above_hull_meV_per_atom": 0, "magnetic_order": "none"}, "run_times": {"this_property": ["HSE06 single point (14 atoms, 20 k-points): 7 s on 16 vCPUs (Intel Xeon).", "HSE06 DFPT permittivity and Born charges with their ground state (14 atoms, 20 k-points, 128-point k-mesh for the field's response in a reduced basis, 16-point k-mesh for the exact exchange in that response): 9.1 min on 16 vCPUs (Intel Xeon).", "Together these used 2.4 vCPU-hours."]}}